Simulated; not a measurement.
{"formula": "C13H10ClI2N", "space_group": "C2/c", "property": "spin–orbit splittings at the band edges", "method": {"name": "r²SCAN with spin–orbit coupling", "program": "dft", "known_error": "In our tests on 11 semiconductors with no atom heavier than tellurium, r²SCAN's split-off energies were typically 5% under the measured ones (in Carrier and Wei, arXiv:cond-mat/0403409), while its gaps are usually too narrow, and its spin splittings have had only one test against measurement (Sakano et al., arXiv:1205.3005)."}, "notes": ["The bands, and so the gap, were made self-consistent with spin–orbit coupling, with no atom moved.", "The crystal has an inversion, which with time reversal keeps every level twofold, so no band's spins are split.", "Coordinates of k are in the reciprocal axes of the conventional cell.", "The remaining notes are on the crystal's structure and ground state.", "With spin–orbit coupling a gap in r²SCAN+rVV10 is usually too narrow, so it needn't be nearer the real one than the gap without."], "caution": "The crystal's structure or ground state is in some doubt; see the notes after the results.", "structure": {"cell": {"a": 10.072, "b": 17.992, "c": 8.808, "beta": 122.33}, "sites": [["C", "4e", 0, 0.0606, 0.25], ["C", "8f", 0.1067, 0.0225, 0.4067], ["C", "8f", 0.107, 0.0569, 0.9027], ["C", "8f", 0.1788, 0.4401, 0.791], ["C", "8f", 0.1796, 0.4814, 0.2828], ["C", "8f", 0.2163, 0.0592, 0.5692], ["C", "8f", 0.217, 0.0977, 0.055], ["H", "4e", 0, 0.1209, 0.25], ["H", "4e", 0, 0.8496, 0.25], ["H", "8f", 0.0942, 0.4084, 0.6739], ["H", "8f", 0.096, 0.453, 0.159], ["H", "8f", 0.2154, 0.1195, 0.5727], ["H", "8f", 0.2193, 0.1579, 0.0496], ["N", "4e", 0, 0.9077, 0.25], ["I", "8f", 0.0005, 0.2757, 0.092], ["Cl", "4e", 0, 0.7365, 0.25]], "relaxed_in": "r²SCAN+rVV10", "starting_structure": "a measured one from the Crystallography Open Database"}, "values": {"r²SCAN_gap_without_the_coupling_eV": 1.53, "r²SCAN_gap_with_the_coupling_eV": 1.34, "valence_top_at": "near k = (0.71, 0.04, −0.42)", "conduction_bottom_at": "zone-boundary point k = (0.5, 0.5, 0)", "valence_spin_splitting_meV": 0, "valence_spin_splitting_coefficient_α_eV_Å": 0, "conduction_spin_splitting_meV": 0, "conduction_spin_splitting_coefficient_α_eV_Å": 0}, "ground_state": {"method": "r²SCAN+rVV10", "program": "dft", "energy_above_hull_meV_per_atom": 158, "magnetic_order": "none"}, "notes_on_the_results": {"notes": ["Without the coupling, neither edge is a threefold level that lies clear of the other bands, so no split-off energy is given.", "The remaining notes are on the crystal's structure and ground state.", "In our tests on crystals of molecules, so narrow a gap in r²SCAN+rVV10 was typically 25 to 40% narrower than HSE06's, which may itself be too narrow."]}, "run_times": {"this_property": ["r²SCAN single point, 2 runs (54 atoms): 8 s (16 k-points) and 18 s (60 k-points) on 16 vCPUs (Intel Xeon).", "r²SCAN single point with band energies, 3 runs (54 atoms, 16 k-points): from 11 s (bands at 46 k-points) to 27 s (bands at 68 k-points) on 16 vCPUs, summing to 53 s.", "r²SCAN+SOC single point with band energies (54 atoms, 16 k-points, with a search for the band edges over many further k-points): 34 s on 16 vCPUs (Intel Xeon).", "Together these used 30 vCPU-minutes."]}}